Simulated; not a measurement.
{"formula": "YRhGe2", "space_group": "Immm", "property": "Bader charges", "method": {"name": "r²SCAN, with Bader's analysis of the density", "program": "our DFT code", "known_error": "In our tests on over 100 crystals, our DFT code's and VASP's mean charges of an element differed by 0.01 e in the median, and by about 0.3 e at most, in perchlorates, where our DFT code's match a calculation with all the electrons."}, "notes": ["Sites are numbered by element in the order of the structure's list, and are given only where an element's atoms differ by 0.05 e or more.", "A Bader charge is not an oxidation state: in a salt it's usually smaller, and in an alloy it also counts how the atoms share the space.", "Our own script averages the atoms' charges, and gives any maximum of the density on a bond between two like atoms of a non-metal or metalloid to those atoms.", "Electrons between the atoms, as in an electride, count as an atom's unless the density has a maximum there."], "caution": "The crystal's structure or ground state is in some doubt; see the notes after the results.", "structure": {"cell": {"a": 4.271, "b": 8.854, "c": 15.916}, "sites": [["Y", "4g", 0, 0.2364, 0], ["Y", "4i", 0, 0, 0.206], ["Rh", "8l", 0, 0.2481, 0.3534], ["Ge", "4i", 0, 0, 0.4214], ["Ge", "4j", 0.5, 0, 0.0773], ["Ge", "8l", 0, 0.3464, 0.1983]], "relaxed_in": "r²SCAN", "starting_structure": "a calculated one from the Open Quantum Materials Database"}, "values": {"mean_charges_e": {"Y": 1.73, "Rh": -1.06, "Ge": -0.33}, "charges_of_unlike_sites_e": {"Y1": 1.78, "Y2": 1.68, "Ge1": -0.22, "Ge2": -0.81, "Ge3": -0.15}, "mean_basin_volumes_Å3": {"Y": 15.4, "Rh": 20.5, "Ge": 19.7}}, "ground_state": {"method": "r²SCAN", "program": "our DFT code", "energy_above_hull_meV_per_atom": 0, "magnetic_order": "none"}, "notes_on_the_results": {"notes": ["The remaining notes are on the crystal's structure and ground state.", "Learned potentials relaxed some other structures of this formula and put them higher, and DFT didn't calculate them, so one may still be lower."]}, "run_times": {"this_property": ["Our DFT code, r²SCAN single point with Bader charges (16 atoms, 288 k-points): 22 s on 16 vCPUs (AMD EPYC)."]}}